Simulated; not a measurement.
{"formula": "TiNiGa", "space_group": "P6_3/mmc", "property": "electric field gradients and quadrupole couplings", "method": {"name": "r²SCAN", "program": "our DFT code", "known_error": "In our tests on 74 crystals, none a known magnet or with a U, 83 quadrupole couplings lay typically 10% from the measured ones, but small ones can be far off, and in four salts with nearly degenerate d orbitals Fe's Mössbauer splittings were mostly 1.6 to 3 times too large."}, "notes": ["The gradients are for atoms at rest. Vzz is the tensor's principal value of largest size. A coupling is the size of eQVzz/h, for the isotope's tabulated quadrupole moment Q (Stone, IAEA, INDC(NDS)-0833, 2021).", "The gradient at Ni is less sure than the known error says. In our repeats of gradients over 0.3 × 10²¹ V/m² that passed our other checks, our DFT code's and VASP's sizes differed by over a quarter at 17 of 48 sites of Ni and 12 of 44 of Ir, against 4% of all others.", "The remaining notes are on the crystal's structure and ground state.", "r²SCAN can give a metal moments that are too large, or that the real one lacks, and can choose the wrong order."], "caution": "Some of these results are doubtful; see the notes after them.", "values": {"sites": {"Ti": {"Vzz_1e21_V_per_m2": -4.01, "asymmetry": 0.0, "isotope": "49Ti", "quadrupole_coupling_size_MHz": 23.9, "highest_NQR_line_MHz": 5.13}, "Ni": {"Vzz_1e21_V_per_m2": 3.69, "asymmetry": 0.0, "isotope": "61Ni", "quadrupole_coupling_size_MHz": 14.5, "highest_NQR_line_MHz": 7.23}, "Ga": {"Vzz_1e21_V_per_m2": 9.94, "asymmetry": 0.0, "Vzz_axis": "along c", "isotope": "69Ga", "quadrupole_coupling_size_MHz": 41.1, "highest_NQR_line_MHz": 20.6}}}, "structure": {"cell": {"a": 4.167, "c": 5.419}, "sites": [["Ti", "2a", 0, 0, 0], ["Ni", "2c", "1/3", "2/3", 0.25], ["Ga", "2d", "1/3", "2/3", 0.75]], "relaxed_in": "r²SCAN", "starting_structure": "a calculated one from the Alexandria database"}, "ground_state": {"method": "r²SCAN", "program": "our DFT code", "energy_above_hull_meV_per_atom": 29, "magnetic_order": "antiferromagnetic"}, "notes_on_the_results": {"notes": ["By Löwdin's projections, Ga's p orbital along the axis of Vzz holds 0.84 electrons, and the two across it 0.99 each on average. These counts move charge from anions to cations, so they compare only between sites with like neighbours, and to about 0.03 electron. In our tests an imbalance of under 0.2 electron followed the gradient poorly.", "At Ti and Ni, a coarser mesh of k-points may change the gradient by up to a quarter, or by 0.04 × 10²¹ V/m² where it is small.", "The gradients are those of the magnetic state, whose order, uneven filling of the orbitals or slight distortion can give a site a gradient or an asymmetry that the structure's symmetry forbids. Where it makes a site's atoms differ, the largest is given. Vzz runs from +9.62 to +9.94 at Ga and from +3.56 to +3.69 at Ni. An NQR line leaves out the hyperfine field of that order, which would split it.", "The remaining notes are on the crystal's structure and ground state.", "The crystal lies 29 meV per atom above another structure of this formula, a measured one (COD 1522447) in space group P-62m.", "In its magnetic order, a distortion shifts atoms by up to 0.02 Å, which is averaged out in the structure that is given."]}, "run_times": {"this_property": ["Our DFT code, r²SCAN single point with electric field gradients, 2 runs (12 atoms, spin-polarised): 28 s (720 k-points) and 50 s (1,350 k-points) on 16 vCPUs.", "Our DFT code, r²SCAN single point (12 atoms, 720 k-points, spin-polarised): 26 s on 16 vCPUs (AMD EPYC).", "Together these used 28 vCPU-minutes."]}}